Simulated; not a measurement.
{"formula": "NiAuIn2", "space_group": "P-3m1", "property": "orbital make-up of the electronic states", "method": {"name": "r²SCAN, with Löwdin's projections of the states", "program": "our DFT code", "known_error": "In our tests on 61 crystals, our DFT code and VASP agreed within 0.05 eV on a centre and 1 point on a share nine times in ten, but another choice of orbitals often changes a share by 10 to 60% of itself, and typically moves a centre by 0.1 eV, or by 0.3 for an early metal's d and 0.7 for a metal's p."}, "notes": ["Our DFT code projects the states on free atoms' orbitals, made orthogonal by Löwdin's method, and our own script averages over energy, so counts and shares are approximate.", "A shell's centre is the mean energy of the middle 80% of its filled states, over all its element's atoms, and its marks are the means around their 10% and 90% points. Its count includes its share of the bonds, so a formally empty shell has one too.", "Energies are from the Fermi level, and states are counted down to −12 eV, or −17 for In 5s and In 5p. A shell may have gaps between its marks, so its centre is a mean and needn't be a level. Weight in a distant band can pull a mark far out, and the centre too.", "Densities of states are of both spins, and are converged to about 5%, except beside narrow peaks and in dips. Those at the Fermi level are averaged over about 0.1 eV, so beside a steep edge they take in its tail.", "The rest of the states lies in shells that aren't named, such as most elements' outer s, or in no orbital, as between the atoms. Most metals' empty p shells aren't projected on, so their neighbours' counts and shares take in part of that weight.", "These states are calculated without spin–orbit coupling, which would split Au 5d and In 5p."], "values": {"filled_shells": {"Ni 3d": {"electrons_per_atom": 8.9, "centre_eV": -1.67, "lower_mark_eV": -2.9, "upper_mark_eV": -1.0}, "Au 5d": {"electrons_per_atom": 9.6, "centre_eV": -5.01, "lower_mark_eV": -6.0, "upper_mark_eV": -3.6}, "In 5s": {"electrons_per_atom": 1.3, "centre_eV": -5.44, "lower_mark_eV": -8.4, "upper_mark_eV": -1.5}, "In 5p": {"electrons_per_atom": 2.0, "centre_eV": -3.46, "lower_mark_eV": -7.4, "upper_mark_eV": -0.5}}, "states_at_the_fermi_level_per_eV_per_atom": 0.4, "mean_states_per_eV_per_atom_in_ranges_from_the_fermi_level": {"−1.5 to 0 eV": 0.85, "−0.3 to 0 eV": 0.41, "0 to 0.3 eV": 0.4, "0 to 1.5 eV": 0.39}, "shares_at_the_fermi_level_percent": {"In 5p": 52, "Ni 3d": 26, "In 5s": 10, "Au 5d": 4, "the rest": 8}, "states_at_the_fermi_level_per_eV_per_atom_of_its_element": {"Ni 3d": 0.41, "Au 5d": 0.061, "In 5s": 0.078, "In 5p": 0.42}}, "structure": {"cell": {"a": 4.176, "c": 5.209}, "sites": [["Ni", "1a", 0, 0, 0], ["Au", "1b", 0, 0, 0.5], ["In", "2d", "1/3", "2/3", 0.21]], "relaxed_in": "r²SCAN", "starting_structure": "a calculated one, made by putting other elements into a structure from the Materials Project or the Crystallography Open Database and relaxing it with the learned potential PET-OMat"}, "ground_state": {"method": "r²SCAN", "program": "our DFT code", "energy_above_hull_meV_per_atom": 31, "magnetic_order": "none"}, "notes_on_the_results": {"notes": ["Within 1.5 eV of the Fermi level the density of states, per eV and atom and averaged over about 0.1 eV, is highest (2.95) at −1.45 eV. It stays above half of that from −2.08 to −1.27 eV, which reaches beyond those 1.5 eV. Within 1.5 eV of the Fermi level it is lowest (0.27) at the upper end of that range."]}, "run_times": {"this_property": ["Our DFT code, r²SCAN single point with density of states (4 atoms, 700 k-points, 4,212-point k-mesh for the density of states): 29 s on 4 vCPUs (AMD EPYC)."]}}